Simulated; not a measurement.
{"formula": "PbS", "space_group": "Fm-3m", "property": "a dopant's or impurity's charge states, levels and formation energy", "of": {"defect": "Y on Pb's site"}, "series": ["Guests on Pb's site in PbS (Fm-3m)", "Y on Pb's site in different crystals"], "results": {"r²SCAN+rVV10": {"method": {"name": "r²SCAN+rVV10 supercell at one k-point, searched from several starting structures in PBEsol, corrected for its size, and set against HSE06's band edges, with the energies of the states that are stable or nearly so from a larger supercell of 128 atoms at four k-points", "program": "VASP 6.6.1 for the supercells and the alignment of the band edges, and our DFT code for the host's permittivities, gap in HSE06 and competing phases, with our own scripts for the search, the relaxations and the size correction", "known_error": "As it's run here, 16 levels of single donors were 0.12 eV from measured ones on average, or 39% of their mean depth. It gave no value for 4 more, which may be the harder ones. For impurities of all sorts it missed our pass mark in Ge, since it lacked over a fifth of the levels and it often mistook the change from one guest to another: 29 levels were 24% of the gap off on average, and mostly too high. The tests of the method as it's run here weren't blind: the calculation, and our rules for which values count, were refined after results on those cases had been seen, though nothing was fitted to them. With earlier builds and no larger supercell, a blind test missed our pass mark on 20 donors, whose depths were 0.15 eV from measured ones on average (75% of the mean depth). Formation energies were checked only for 8 interstitial 3d metals in Si, and were 0.43 eV (16%) from measured ones on average, and mostly too low.", "formation_energies": "They are VASP's, all lowered by 0.01 eV, which is our DFT code's difference from it on single points at a charge of +1, each with its own elements. That is because VASP's PAW files here are lighter."}, "values": {"host_band_gap_in_HSE06_eV": 0.8, "stable_charges": [1, 0], "further_charges_may_be_stable": true, "transition_levels": [{"charges": "+1/0", "rests_on": "a hydrogen-like model with r²SCAN's band mass", "above_valence_band_eV": 0.8, "below_conduction_band_eV": 0.0, "kind": "shallow donor"}], "formation_energy_with_fermi_level_at_valence_band_top_eV": {"+1": -0.63, "0": 0.17}, "formation_energy_with_fermi_level_in_mid_gap_eV": -0.23, "growth_for_these_energies": {"favours_the_defect": "most", "chemical_potentials_from_elements_at_0_K_eV": {"Y": -4.07, "Pb": 0.0}, "in_equilibrium_with": ["elemental Pb", "solid Y₂S₃ from the Materials Project"]}}, "bader_charges": {"method": "Bader's partition of r²SCAN+rVV10's density in our DFT code, on VASP's structures and spins, in units of e. They are usually much smaller than formal charges.", "by_the_cell's_charge": {"+1": {"guest": 2.02, "atom_that_it_replaces": 1.06, "nearest_neighbours": [{"element": "S", "count": 6, "mean_charge": -1.14, "in_the_perfect_crystal": -1.06}]}}}, "second_code": {"method": "Our DFT code repeated the stable states in r²SCAN+rVV10 as single points on VASP's structures and spins, with its own PAW files and its own energies of the elements. It then searched each for a lower electronic state, with the spin free and the atoms held. The structures, the band edges, any change in a larger supercell and any hydrogen-like estimate are taken from the first calculation, so those aren't checked.", "formation_energy_from_the_elements_in_mid_gap": {"VASP_eV": -4.29, "dft_eV": -4.3, "difference_as_percent": -0.2}, "search_by_charge": {"+1": "It found no state more than 0.05 eV lower."}}}, "HSE06": {"method": {"name": "HSE06 supercell at one k-point, with the atoms relaxed from where r²SCAN+rVV10 left them after a search in PBEsol, and corrected for its size, with r²SCAN+rVV10's changes of energy in a larger supercell of 128 atoms at four k-points", "program": "Our DFT code, after the semilocal runs in VASP 6.6.1, with our own scripts for the search, the relaxations and the size correction", "known_error": "As it's run here, 19 levels of single donors were 0.10 eV from measured ones on average, or 32% of their mean depth. It gave no value for 1 more, which may be the harder ones. For impurities of all sorts it missed our pass mark in Ge, since it lacked over a fifth of the levels and it often mistook the change from one guest to another: 30 levels were 24% of the gap off on average, and mostly too high. The tests of the method as it's run here weren't blind: the calculation, and our rules for which values count, were refined after results on those cases had been seen, though nothing was fitted to them. With an earlier build of VASP, no larger supercell and the atoms held, a blind test missed our pass mark on 20 donors, whose depths were 0.13 eV from measured ones on average (59% of the mean depth)."}, "values": {"host_band_gap_eV": 0.8, "stable_charges": [1, 0], "further_charges_may_be_stable": true, "transition_levels": [{"charges": "+1/0", "rests_on": "a hydrogen-like model with r²SCAN's band mass", "above_valence_band_eV": 0.8, "below_conduction_band_eV": 0.0, "kind": "shallow donor"}]}}, "DD-RSH-CAM": {"method": {"name": "DD-RSH-CAM supercell at one k-point, with the atoms relaxed from where r²SCAN+rVV10 left them after a search in PBEsol, and corrected for its size, with r²SCAN+rVV10's changes of energy in a larger supercell of 128 atoms at four k-points", "program": "Our DFT code, after the semilocal runs in VASP 6.6.1, with our own scripts for the search, the relaxations and the size correction", "known_error": "As it's run here, 20 levels of single donors were 0.15 eV from measured ones on average, or 50% of their mean depth, and mostly too deep. For impurities of all sorts it missed our pass mark in Ge, since it lacked over a fifth of the levels and it often mistook the change from one guest to another: 30 levels were 23% of the gap off on average, and mostly too high. The tests of the method as it's run here weren't blind: the calculation, and our rules for which values count, were refined after results on those cases had been seen, though nothing was fitted to them. With an earlier build of VASP, no larger supercell and the atoms held, a blind test missed our pass mark on 17 donors, whose depths were 0.19 eV from measured ones on average (79% of the mean depth)."}, "values": {"host_band_gap_eV": 0.59, "stable_charges": [1, 0], "further_charges_may_be_stable": true, "transition_levels": [{"charges": "+1/0", "rests_on": "a hydrogen-like model with r²SCAN's band mass", "above_valence_band_eV": 0.59, "below_conduction_band_eV": 0.0, "kind": "shallow donor"}]}}}, "agreement": "The functionals r²SCAN+rVV10, HSE06 and DD-RSH-CAM agree that this defect can turn positive (a donor level), and that it is stable at a charge of +1 and 0. A level counts here however deep it is, and needn't dope the crystal. Further charges may be stable in each. The one level that can be compared is (+1/0): r²SCAN+rVV10, HSE06 and DD-RSH-CAM make it shallow by the same hydrogen-like model, and differ by under 1% of the gap. These results aren't independent: the hybrids start from r²SCAN+rVV10's structures and spins, or from each other's, and try no other charge, and r²SCAN+rVV10 takes HSE06's band edges.", "formation_energy_from_the_elements_in_mid_gap": {"about": "The guest comes from its element at 0 K, and any atom that it replaces returns to its own, so no compound limits their chemical potentials. The Fermi level is in the middle of HSE06's gap, and each method has its own lowest charge there. The elements have r²SCAN's structures and magnetic orders in each method, but for weak moments and moves worth under 0.05 eV, and any change that r²SCAN found in a larger supercell is added in each. Unless it's noted otherwise, the r²SCAN and rev-vdW-DF2 values are VASP's, shifted by our DFT code's difference from it on single points in r²SCAN. The HSE06 value comes from the same code and supercells as its levels, with no dispersion forces. The rev-vdW-DF2 value comes from single points in VASP on r²SCAN's structures and spins, at each charge within 0.5 eV of the lowest in r²SCAN. HSE06's and rev-vdW-DF2's formation energies haven't been checked against measurements. HSE06's value rests on elemental Y, and a hybrid is poorly suited to a metal with partly filled d bands.", "r²SCAN+rVV10": {"program": "VASP, shifted towards our DFT code", "charge": 1, "energy_eV": -4.3}, "HSE06": {"program": "our DFT code", "charge": 1, "energy_eV": -4.44, "by_charge_with_fermi_level_at_valence_band_top_eV": {"+1": -4.84}}, "rev-vdW-DF2": {"program": "VASP, shifted towards our DFT code", "charge": 1, "energy_eV": -3.92}, "agreement": {"on_the_sign": "they agree", "spread_eV": 0.52, "spread_as_percent_of_the_mean_size": 12}}, "explaining_quantities": {"about": "These are for the first supercell, and the charges that came out stable, except those whose energy is only an estimate. Each functional relaxes from the last one's structure, and stops once it's predicted to gain under 8 meV more (16 in r²SCAN, after its first step), so distances may be a few hundredths of an Å off its own minimum, or still the last one's. One k-point can split bonds that should be equal, by as much as 6% for a soft centre in a narrow gap, and so a splitting of that size doesn't show a real distortion. A guest's move off its site may be false too. Orbitals are Kohn–Sham ones at the supercell's one k-point, which misses the band edges, and count from that functional's own valence-band top with no correction for the cell's charge, so they aren't transition levels. The nearest atoms needn't all be bonded.", "host_band_edges_on_r²SCAN+rVV10's_structure_with_the_mean_potentials_aligned": {"r²SCAN+rVV10": {"valence_band_top_eV": 0.0, "conduction_band_bottom_eV": 0.6}, "HSE06": {"valence_band_top_eV": -0.15, "conduction_band_bottom_eV": 0.66}}, "host_static_permittivity_in_r²SCAN_principal_values": [217.1, 217.1, 217.1], "r²SCAN+rVV10": {"moments_and_shares": "within VASP's atomic spheres", "nearest_atoms_of_the_replaced_atom_Å": {"S": [2.97, 2.97, 2.97, 2.97, 2.97, 2.97]}, "by_charge": {"+1": {"no_atom_moved_in_this_functional": true, "nearest_atoms_Å": {"S": [2.76, 2.76, 2.78, 2.79, 2.79, 2.79]}, "guest_off_its_site_Å": 0.01, "largest_move_of_a_host_atom_Å": 0.21, "the_cell's_moment_μB": 0, "highest_filled_orbital": {"eV": -0.42, "percent_on_the_guest": 1}, "lowest_empty_orbital": {"eV": 0.96, "percent_on_the_guest": 1}}}}, "HSE06": {"moments_and_shares": "Hirshfeld's and Voronoi's, in our DFT code", "nearest_atoms_of_the_replaced_atom_Å": {"S": [2.97, 2.97, 2.97, 2.97, 2.97, 2.97]}, "by_charge": {"+1": {"no_atom_moved_in_this_functional": true, "nearest_atoms_Å": {"S": [2.76, 2.76, 2.78, 2.79, 2.79, 2.79]}, "guest_off_its_site_Å": 0.01, "largest_move_of_a_host_atom_Å": 0.21, "the_cell's_moment_μB": 0, "highest_filled_orbital": {"eV": -0.48, "percent_on_the_guest": 1}, "lowest_empty_orbital": {"eV": 1.2, "percent_on_the_guest": 0}}}}, "DD-RSH-CAM": {"moments_and_shares": "Hirshfeld's and Voronoi's, in our DFT code", "nearest_atoms_of_the_replaced_atom_Å": {"S": [2.97, 2.97, 2.97, 2.97, 2.97, 2.97]}, "by_charge": {"+1": {"nearest_atoms_Å": {"S": [2.75, 2.75, 2.77, 2.77, 2.78, 2.78]}, "guest_off_its_site_Å": 0.01, "largest_move_of_a_host_atom_Å": 0.22, "the_cell's_moment_μB": 0, "highest_filled_orbital": {"eV": -0.52, "percent_on_the_guest": 1}, "lowest_empty_orbital": {"eV": 1.0, "percent_on_the_guest": 0}}}}}, "structure": {"host": {"relaxed_in": "r²SCAN+rVV10", "relaxed_by": "our DFT code", "cell": {"a": 5.942}, "sites": [["Pb", "4a", 0, 0, 0], ["S", "4b", 0.5, 0.5, 0.5]], "starting_structure": "a measured one from the Crystallography Open Database"}, "defect_in_r²SCAN+rVV10": {"supercell_vectors_Å": [[8.913, 0.0, -8.913], [0.0, 8.913, -8.913], [8.913, 8.913, 0.0]], "the_16_nearest_atoms_from_the_guest_by_charge_Å": {"+1": [["S", 0.01, 2.76, 0.0], ["S", 0.01, -2.76, -0.01], ["S", -2.78, 0.01, 0.01], ["S", -0.01, 0.0, 2.79], ["S", 2.79, 0.0, -0.02], ["S", 0.02, 0.01, -2.79], ["Pb", -2.96, -2.97, 0.0], ["Pb", 0.01, -2.97, -2.96], ["Pb", 0.01, -2.97, 2.97], ["Pb", -2.96, 2.98, 0.0], ["Pb", 0.0, 2.98, 2.96], ["Pb", 2.97, 2.98, 0.0], ["Pb", 0.0, 2.99, -2.97], ["Pb", 2.98, -2.97, 0.01], ["Pb", -2.98, 0.0, 2.98], ["Pb", 2.99, 0.01, -2.98]]}}}, "notes": {"on all the methods": ["Charges from +1 to −1 were calculated, in a supercell of 54 atoms whose images lie 12.6 Å apart. There, at one mean-value k-point, away from Γ, VASP relaxed 13 defect structures with PBEsol, and then, with r²SCAN+rVV10, the best at each charge that the defect held. A relaxation stops, often at its first step in the second functional, once it is predicted to gain under 4 meV more in the first or 8 meV in the second (16 after its first step), and that gain is counted. One that runs out of steps may have up to 50 meV left. The size correction (after Kumagai and Oba) uses a static permittivity of over 200. Of the structures in PBEsol, 4 began from random distortions, at a charge of +1. Where PBEsol left other forms near the best there, the lowest few were relaxed in r²SCAN+rVV10 too. That stage found no clearly lower state that is counted.", "At a charge of −1 the extra electrons spread widely from each of the search's usual starting structures that settled in PBEsol, whose conduction band lies too low. So three distorted starting structures were relaxed again at a k-point where that band lies 1.00 eV higher. None gave a settled structure with those electrons localised in the gap. A DX centre isn't ruled out.", "Only the nearest neighbours are listed, so longer bonds may be left out.", "Every value leaves out spin–orbit coupling, which in r²SCAN+rVV10 narrows the host's gap by 0.48 eV (82%).", "The host was relaxed with its symmetry kept. On a coarser k-mesh that both codes took, VASP's gap with the supercell's PAW files differs from our DFT code's in HSE06 by +0.011 eV (+1.4%), and in DD-RSH-CAM by +0.051 eV (+8.7%). The conduction-band bottom is set by our DFT code's gap, so depths below it from VASP's cells would change by as much against VASP's own.", "DD-RSH-CAM's share of exact exchange comes from the electronic permittivity in r²SCAN, and wasn't made self-consistent. Fitted to the screening in the random-phase approximation on r²SCAN's bands, its inverse range is 1.22 Å⁻¹.", "Spin–orbit coupling closes the host's gap in r²SCAN, or nearly does, and may invert its bands, so that gap's change may understate how far the edges move.", "The search can still miss a lower structure. In 91 settled defects of a random sample, twelve further random starting structures at each charge that they held lowered the least energy at some Fermi level by over 0.1 eV in 11, in r²SCAN's first supercell. The median of those falls was 0.4 eV (17% of the gap), and the largest 1.9 eV. Counting unstable charges too, 27 of 424 states fell by over 0.1 eV. This record's values include no such further random structures.", "To scale any error here, 0.1 eV is 12% of this crystal's gap in HSE06. The tests and other runs of ours that the methods' notes cite mostly used earlier builds of the programs."], "on r²SCAN+rVV10": ["Aligned by the mean electrostatic potential, HSE06's valence-band top lies 0.15 eV below r²SCAN+rVV10's, and its conduction-band bottom 0.06 eV above r²SCAN+rVV10's, whose gap is 0.60 eV with the supercell's settings. Unless it is said below, a deep level stays put while those edges move, so its depth changes by that edge's shift.", "With r²SCAN+rVV10, VASP also relaxed the states that are stable or nearly so in a larger supercell, of 128 atoms whose images lie 16.8 Å apart, and corrected them likewise. That changed their energies by +0.09 eV at +1. In that cell they and the perfect crystal were last relaxed with four k-points in place of one, which by itself changed their energies by up to 0.03 eV. The results include those changes, while the structures are the first cell's. Any other charge takes the change of the nearest one that was repeated. Counting from the valence-band top, the first cell alone gave (+1/0) shallow, under 0.01 eV from the conduction-band bottom by a hydrogen-like model.", "The level (+1/0) is shallow: no deeper state of its electron was found by a search that began in PBEsol, and a hydrogen-like model with a calculated band mass of 0.19 free-electron masses binds it by under 0.01 eV.", "At a charge of +1, it has 6 S at 2.76 to 2.79 Å, where Pb had 6 S at 2.97 Å.", "With the Fermi level less than 0.63 eV above the valence-band top its energy is below zero, so it would form until it had pushed the Fermi level back.", "The chemical potentials rest on energies at 0 K in r²SCAN+rVV10, by our DFT code, of the elements, the host and any competing phases, each relaxed within its symmetry and searched for lower magnetic states in small cells. Those phases were picked from lists of known and predicted crystals by earlier calculations and learned potentials' estimates, so one may have been missed. Unmeasured cells that seem to be only the host with a little of the guest weren't counted."], "on HSE06": ["Our DFT code then relaxed the perfect cell and two of the defect's structures in HSE06, on the same lattice but without dispersion forces. The perfect cell's atoms hardly moved. The valence-band top is the perfect cell's highest level, moved by HSE06's step from its k-point to the true top, and the gap of 0.8 eV is HSE06's by our DFT code.", "At each structure's end our DFT code searched for a lower electronic state, with the net spin free. The atoms were held in that search, so it can miss a state that is lower only once they have moved. For the states that count it found none more than 0.03 eV lower.", "With r²SCAN+rVV10, VASP also relaxed the states that are stable or nearly so in a larger supercell, of 128 atoms whose images lie 16.8 Å apart, and corrected them likewise. That changed their energies by +0.09 eV at +1. In that cell they and the perfect crystal were last relaxed with four k-points in place of one, which by itself changed their energies by up to 0.03 eV. HSE06 wasn't run in that cell, and its energies at those charges are given the same changes. Any other charge takes the change of the nearest one that was repeated.", "As the Fermi level rises through the gap, the defect's charge goes from +1 to 0. (+1/0) is shallow: no deeper state of its electron was found, and a hydrogen-like model with a calculated band mass of 0.19 free-electron masses binds it by under 0.01 eV. No negative state was found to be stable in the gap.", "Counting from the valence-band top, the study from r²SCAN+rVV10's energies, in the same gap, has (+1/0) shallow, under 0.01 eV from the conduction-band bottom by a hydrogen-like model.", "At a charge of +1, it has 6 S at 2.76 to 2.79 Å, where Pb had 6 S at 2.97 Å.", "In HSE06 some of the charge is in a band at a charge of 0, so that state is left out.", "The defect's own relaxation in HSE06 gained 0.00 eV at +1.", "These further numbers aren't settled. A state at a charge of 0 isn't counted, since some of the charge is in a band. If it is counted, then by HSE06's own states, at +1 and 0, (+1/0) lies 0.27 eV inside the conduction band. The energy of so spread an electron depends on the cell. At its one k-point, the perfect crystal's lowest empty level lies 0.35 eV above the conduction-band bottom, and the electron gains up to 0.09 eV by exchange with itself.", "A shallow level's depth isn't the hybrid's own, since the model takes the mass and permittivity that the study in r²SCAN used."], "on DD-RSH-CAM": ["Our DFT code then relaxed the perfect cell and two of the defect's structures in DD-RSH-CAM, on the same lattice but without dispersion forces. The perfect cell's atoms hardly moved. The valence-band top is the perfect cell's highest level, moved by DD-RSH-CAM's step from its k-point to the true top, and the gap of 0.6 eV is DD-RSH-CAM's by our DFT code. DD-RSH-CAM's share of exact exchange falls from 100% at short range to 7% at long range, which is the inverse of the crystal's electronic permittivity, and is half way between at 0.4 Å.", "At each structure's end our DFT code searched for a lower electronic state, with the net spin free. The atoms were held in that search, so it can miss a state that is lower only once they have moved. For the states that count it found none more than 0.03 eV lower.", "With r²SCAN+rVV10, VASP also relaxed the states that are stable or nearly so in a larger supercell, of 128 atoms whose images lie 16.8 Å apart, and corrected them likewise. That changed their energies by +0.09 eV at +1. In that cell they and the perfect crystal were last relaxed with four k-points in place of one, which by itself changed their energies by up to 0.03 eV. DD-RSH-CAM wasn't run in that cell, and its energies at those charges are given the same changes. Any other charge takes the change of the nearest one that was repeated.", "As the Fermi level rises through the gap, the defect's charge goes from +1 to 0. (+1/0) is shallow: no deeper state of its electron was found, and a hydrogen-like model with a calculated band mass of 0.19 free-electron masses binds it by under 0.01 eV. No negative state was found to be stable in the gap.", "Counting from the valence-band top, the study from r²SCAN+rVV10's energies, in HSE06's gap of 0.8 eV, has (+1/0) shallow, under 0.01 eV from the conduction-band bottom by a hydrogen-like model.", "At a charge of +1, it has 6 S at 2.75 to 2.78 Å, where Pb had 6 S at 2.97 Å.", "In DD-RSH-CAM some of the charge is in a band at a charge of 0, so that state is left out.", "The defect's own relaxation in DD-RSH-CAM gained 0.00 eV at +1.", "These further numbers aren't settled. A state at a charge of 0 isn't counted, since some of the charge is in a band. If it is counted, then by DD-RSH-CAM's own states, at +1 and 0, (+1/0) lies 0.27 eV inside the conduction band. The energy of so spread an electron depends on the cell. At its one k-point, the perfect crystal's lowest empty level lies 0.37 eV above the conduction-band bottom, and the electron gains up to 0.12 eV by exchange with itself.", "A shallow level's depth isn't the hybrid's own, since the model takes the mass and permittivity that the study in r²SCAN used."]}, "run_times": ["HSE06 single point, with a search for lower states, in our DFT code (54 atoms): 236 s on 8 vCPUs (AMD EPYC).", "HSE06 relaxation, with a search for lower states, in our DFT code, 3 runs (54 atoms): 85 to 476 s each on 8 vCPUs (AMD EPYC, Intel Xeon).", "HSE06 band edges of the host in our DFT code (2 atoms): 5 s on 16 vCPUs (AMD EPYC).", "DD-RSH-CAM single point, with a search for lower states, in our DFT code (54 atoms): 211 s on 8 vCPUs (AMD EPYC).", "DD-RSH-CAM relaxation, with a search for lower states, in our DFT code, 3 runs (54 atoms): 161 to 528 s each on 8 vCPUs (AMD EPYC).", "DD-RSH-CAM band edges of the host in our DFT code (2 atoms): 6 s on 16 vCPUs (AMD EPYC).", "HSE06 single point of a reference in our DFT code, 2 runs (1 to 2 atoms): 15 to 20 s each on 8 vCPUs (AMD EPYC).", "r²SCAN+rVV10 single point, with a search for lower states, in our DFT code, 2 runs (54 atoms): 29 to 34 s each on 8 vCPUs (AMD EPYC).", "r²SCAN+rVV10 single point of a reference in our DFT code, 2 runs (1 to 2 atoms): 2 to 9 s each on 8 vCPUs (AMD EPYC, Intel Xeon)."]}